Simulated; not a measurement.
{"formula": "RbPbNbO4", "space_group": "P2_1/m", "property": "electric field gradients and quadrupole couplings", "method": {"name": "r²SCAN", "program": "dft", "known_error": "In our tests on 74 crystals, 83 quadrupole couplings of various elements lay typically 10% from the measured ones, and within 25% four times in five, though small ones can be far off."}, "notes": ["The gradients are for atoms at rest. Vzz is the tensor's principal value of largest size. A coupling is the size of eQVzz/h, for the isotope's tabulated quadrupole moment Q (Stone, IAEA, INDC(NDS)-0833, 2021). A site's number counts its element's sites in the structure's order.", "Spin–orbit coupling is left out, which can move the gradients at and beside Pb. In our tests it moved some heavy elements' by next to nothing, and Bi's in Bi₂Se₃ by over half.", "We haven't compared a gradient at Pb with measurement, so the known error doesn't cover it.", "The remaining notes are on the crystal's structure and ground state.", "In a wide-gap oxide of Ti, V, Nb, Ta, Mo or W, the gap in r²SCAN is typically 0 to 15% below the measured edge of absorption, by our tests.", "With spin–orbit coupling a gap in r²SCAN is usually too narrow, so it needn't be nearer the real one than the gap without."], "caution": "Some of these results are doubtful; see the notes after them.", "values": {"sites": {"Rb": {"Vzz_1e21_V_per_m2": -4.38, "asymmetry": 0.21, "isotope": "87Rb", "quadrupole_coupling_size_MHz": 14.1, "highest_NQR_line_MHz": 7.12}, "Pb": {"Vzz_1e21_V_per_m2": -34.8, "asymmetry": 0.57}, "Nb": {"Vzz_1e21_V_per_m2": 3.02, "asymmetry": 0.82, "Vzz_axis": "at 54° to its shortest bond (to O)", "isotope": "93Nb", "quadrupole_coupling_size_MHz": 23.3, "highest_NQR_line_MHz": 3.67}, "O1": {"Vzz_1e21_V_per_m2": -1.41, "asymmetry": 0.4, "isotope": "17O", "quadrupole_coupling_size_MHz": 0.873, "highest_NQR_line_MHz": 0.254}, "O2": {"Vzz_1e21_V_per_m2": 3.44, "asymmetry": 0.03, "isotope": "17O", "quadrupole_coupling_size_MHz": 2.13, "highest_NQR_line_MHz": 0.638}, "O3": {"Vzz_1e21_V_per_m2": 3.84, "asymmetry": 0.42, "isotope": "17O", "quadrupole_coupling_size_MHz": 2.38, "highest_NQR_line_MHz": 0.691}}}, "structure": {"cell": {"a": 6.754, "b": 6.299, "c": 8.054, "beta": 115.2}, "sites": [["Rb", "2e", 0.1957, 0.25, 0.465], ["Pb", "2e", 0.3319, 0.25, 0.0536], ["Nb", "2e", 0.7831, 0.25, 0.7941], ["O", "2e", 0.9349, 0.25, 0.6574], ["O", "2e", 0.9896, 0.25, 0.0391], ["O", "4f", 0.398, 0.5097, 0.2576]], "relaxed_in": "r²SCAN", "starting_structure": "a calculated one from the Alexandria database"}, "ground_state": {"method": "r²SCAN", "program": "dft", "energy_above_hull_meV_per_atom": 81, "magnetic_order": "none"}, "notes_on_the_results": {"notes": ["By Löwdin's projections, Nb's d orbitals hold 3.22 electrons, and dxy + dx²−y² − (dxz + dyz)/2 − dz² is +0.04, with z along the axis of Vzz. These counts move charge from anions to cations, so they compare only between sites with like neighbours, and to about 0.03 electron. A positive imbalance makes Vzz more positive, but uneven p orbitals, which aren't counted, often outweigh it.", "Where the asymmetry is near 1, Vzz's sign and axis say little."]}, "run_times": {"this_property": ["r²SCAN single point with electric field gradients (14 atoms, 120 k-points): 36 s on 4 vCPUs (Intel Xeon).", "r²SCAN single point (14 atoms, 120 k-points): 55 s on 4 vCPUs (Intel Xeon).", "Together these used 6.1 vCPU-minutes."]}}